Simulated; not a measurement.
{"material": "amorphous SiO₂/largely crystalline HfO₂ with an oxide layer of Tl", "family": "dipole layers between amorphous silica and largely crystalline hafnia", "design": {"dopant": "Tl", "codopant": null, "share": 50}, "added_cations_1e14_per_cm2": {"Tl": 7.26}, "method": "Learned potentials made this structure. NEP89 quenched the two films, and PET-MAD relaxed them, and then, with every mass set to 25 u, melted the middle of the stack at 5000 K, held it at 3200 K for 4.5 ps, cooled it to 1400 K in 9 ps and then to 100 K, and relaxed it. r²SCAN at 500 eV (PAW, Γ point, dipole correction) then relaxed it for up to 12 steps, towards 0.12 eV/Å. Atoms tagged 0 stayed where the potentials put them, and those tagged 2 moved as one body. The undoped stacks' and crystalline oxides' values were calculated beforehand in the DFT code, with the same PAW files. A threshold shift is the vacuum step of a blank, which is the same stack with a layer of HfO₂, less this stack's.", "check_against_measurements": "This method missed its check: for six elements, differences between mean shifts were 0.32 V off, where 0.25 was allowed and predicting no change gives 0.44. That supports a large change's direction, and not its size. The other quantities are unchecked. No measured shift was compared for Tl.", "limits": "There is no silicon channel, gate metal or fixed charge, and the layer was put at the interface by hand. The potentials have no explicit long-range electrostatics. PET-MAD's energies favour large dipoles more than r²SCAN's do, so it probably exaggerates differences between layers. The slab's free faces can set its gap. The melt's height is fixed by an assumed volume for each oxide, which the added thickness mostly repeats.", "note": "This is one small glass. Its step scatters from glass to glass by 0.6 to 1.2 V, depending on the layer, so only the mean of many is a prediction. A state's shares are as the DFT code divides it among the atoms, and another division would give other shares.", "zero_of_the_shifts": "The blank only adds HfO₂ to HfO₂, which should shift nothing, yet its vacuum step lies 0.26 ± 0.05 V from that of the stack with no layer, for an unknown cause. So the zero of these shifts is unsure by about that much, and those from the blank were mostly more negative than the measured ones.", "threshold_shift_of_all_cells_V": {"mean": -1.111, "standard_error": 0.082, "cells": 122, "mean_from_the_stack_with_no_layer": -0.859}, "r2SCAN": {"vacuum_step_hafnia_less_silica_eV": -0.938, "slab_gap_eV": 3.072, "highest_filled_state_shares": {"Si": 0.01, "O": 0.56, "Hf": 0.03, "Tl": 0.4}, "lowest_empty_state_shares": {"Si": 0.0, "O": 0.3, "Hf": 0.05, "Tl": 0.64}, "threshold_shift_V": -0.994, "largest_force_left_eV_per_angstrom": 0.225, "dopants": {"Tl": {"effective_coordination_number": 2.82, "oxygen_bond_angstrom": 2.573, "share_of_its_oxygens_on_Si": 0.12, "share_of_its_oxygens_on_Hf": 0.88}}, "Si_O_Si_bridges": 47, "oxygens_on_one_Si": 2, "O_O_bonds": 0}, "structure_from_the_learned_potentials": {"cell_angstrom": [10.5, 10.5, 29.0], "elements": "Si O O O O Si Si O O O Si O Si O O Si Si O Si Si O O O O O O O Si O O Si O O O O O O O Si O Si Si O O Si O Si O O O O Si O O O O Si O O O Si O O Si O O Si O O Si Si Si O Hf Hf O O O O O O O O Hf O Hf O O O O O Hf O Hf O Hf O O O O O Hf Hf O O Hf Hf O O O O O Hf Hf O O O O Hf Hf O O O O Hf Hf O O O O Hf Hf O O Hf Hf O Hf Hf O O O Hf O Tl O Tl Tl O O Tl Tl Tl Tl Tl O", "tags": "000001011011011100101010101100101100001101100101011011011110000110100100221222121111112221212121122121112212111222111122122112111222222112212211111111111111", "positions_angstrom": [[2.89, 8.423, 5.684], [7.888, 6.806, 6.032], [8.286, 2.009, 7.011], [9.665, 8.575, 5.536], [4.387, 8.602, 5.109], [9.386, 1.895, 12.373], [6.776, 9.222, 8.566], [4.158, 3.321, 9.734], [0.54, 5.079, 12.835], [8.072, 8.752, 7.702], [10.445, 8.595, 11.054], [10.311, 7.434, 9.885], [1.938, 3.24, 6.751], [7.391, 10.458, 9.462], [8.544, 6.026, 12.735], [9.269, 6.178, 9.674], [1.843, 8.073, 8.225], [3.144, 2.26, 6.272], [7.978, 7.264, 11.842], [1.388, 6.0, 6.226], [6.259, 2.086, 10.418], [4.971, 0.527, 5.519], [1.249, 8.293, 11.993], [1.742, 9.541, 5.327], [9.719, 4.94, 10.606], [8.966, 5.626, 8.221], [7.89, 6.74, 10.312], [9.558, 4.833, 12.223], [0.643, 9.047, 7.684], [0.4, 2.81, 6.447], [0.468, 1.063, 9.953], [2.182, 4.626, 5.988], [3.996, 8.422, 11.701], [8.896, 3.438, 12.68], [7.006, 9.18, 5.274], [5.868, 2.868, 5.963], [1.496, 6.551, 7.758], [10.315, 5.756, 5.929], [2.605, 7.698, 11.294], [5.917, 8.387, 9.703], [8.16, 8.385, 6.108], [6.944, 0.697, 10.853], [8.084, 1.004, 11.941], [10.125, 0.452, 6.056], [8.85, 5.644, 6.597], [2.066, 1.474, 9.952], [0.329, 9.528, 6.146], [2.394, 8.065, 9.73], [4.987, 1.571, 8.023], [10.259, 2.045, 11.0], [2.739, 6.17, 11.758], [9.874, 1.693, 7.028], [0.201, 10.039, 10.41], [5.825, 10.254, 11.558], [2.157, 7.042, 5.249], [6.487, 7.766, 12.211], [5.523, 8.696, 11.254], [1.932, 3.866, 10.961], [9.064, 8.492, 11.916], [5.635, 9.435, 7.439], [4.702, 1.822, 6.43], [6.578, 3.609, 8.325], [3.113, 8.473, 7.301], [2.082, 4.771, 12.305], [10.287, 1.308, 13.534], [1.97, 3.516, 8.336], [2.561, 3.044, 9.75], [10.328, 1.296, 8.513], [8.047, 4.34, 6.133], [5.505, 2.666, 9.121], [7.188, 3.207, 6.855], [5.518, 9.542, 5.826], [3.434, 2.148, 22.063], [10.433, 0.678, 23.456], [1.843, 7.576, 18.386], [6.93, 2.147, 22.068], [5.179, 4.635, 23.833], [5.185, 7.076, 23.884], [5.183, 8.838, 20.174], [5.186, 9.884, 23.83], [5.259, 1.965, 16.475], [5.036, 0.905, 20.015], [6.81, 1.413, 18.482], [3.377, 10.178, 19.783], [3.282, 1.108, 18.201], [10.367, 4.749, 19.816], [10.431, 4.675, 21.876], [10.428, 7.399, 22.071], [10.439, 9.926, 21.872], [6.555, 9.453, 17.912], [1.686, 9.882, 23.827], [5.178, 7.834, 18.237], [3.431, 4.676, 21.878], [3.265, 4.866, 19.76], [10.432, 2.15, 22.07], [4.925, 2.302, 18.471], [1.761, 8.744, 20.26], [3.432, 7.396, 22.074], [8.68, 4.635, 23.832], [8.761, 0.818, 19.769], [6.936, 7.395, 22.065], [1.613, 2.172, 18.648], [7.158, 4.838, 19.641], [1.447, 5.983, 19.64], [1.686, 1.823, 23.88], [3.434, 0.677, 23.455], [6.636, 0.524, 16.489], [8.678, 7.079, 23.891], [3.354, 8.959, 18.122], [6.113, 9.96, 14.97], [8.896, 5.971, 19.566], [3.438, 9.921, 21.873], [6.932, 5.929, 23.46], [8.68, 3.265, 22.358], [5.176, 3.827, 20.01], [8.598, 8.889, 20.181], [1.61, 6.602, 16.696], [10.496, 3.572, 18.158], [6.931, 0.68, 23.459], [8.681, 8.515, 22.356], [0.203, 8.748, 18.202], [1.679, 4.631, 23.832], [8.686, 9.888, 23.824], [3.229, 3.624, 18.198], [8.761, 2.23, 18.265], [1.681, 8.512, 22.356], [8.428, 1.341, 16.418], [8.739, 3.439, 20.249], [5.018, 7.513, 16.284], [5.18, 1.828, 23.886], [5.181, 3.267, 22.358], [5.185, 8.513, 22.357], [1.676, 7.074, 23.886], [6.932, 9.925, 21.875], [10.427, 5.927, 23.462], [6.93, 10.28, 19.806], [1.674, 3.481, 20.26], [1.683, 3.265, 22.356], [3.429, 5.927, 23.463], [0.094, 1.004, 18.043], [8.68, 1.828, 23.885], [6.933, 4.673, 21.877], [10.398, 10.039, 19.706], [7.439, 3.823, 18.007], [3.726, 9.271, 15.233], [3.726, 6.464, 18.735], [10.377, 5.22, 15.859], [10.254, 10.298, 15.64], [2.876, 4.004, 13.438], [6.404, 6.452, 18.861], [2.18, 1.474, 13.223], [3.615, 5.42, 15.965], [7.01, 7.747, 15.02], [5.276, 3.095, 14.147], [8.644, 7.526, 17.81], [1.611, 0.786, 20.096]]}, "structure_after_r2SCAN": {"cell_angstrom": [10.5, 10.5, 29.0], "elements": "Si O O O O Si Si O O O Si O Si O O Si Si O Si Si O O O O O O O Si O O Si O O O O O O O Si O Si Si O O Si O Si O O O O Si O O O O Si O O O Si O O Si O O Si O O Si Si Si O Hf Hf O O O O O O O O Hf O Hf O O O O O Hf O Hf O Hf O O O O O Hf Hf O O Hf Hf O O O O O Hf Hf O O O O Hf Hf O O O O Hf Hf O O O O Hf Hf O O Hf Hf O Hf Hf O O O Hf O Tl O Tl Tl O O Tl Tl Tl Tl Tl O", "tags": "000001011011011100101010101100101100001101100101011011011110000110100100221222121111112221212121122121112212111222111122122112111222222112212211111111111111", "positions_angstrom": [[2.89, 8.423, 5.684], [7.888, 6.806, 6.032], [8.286, 2.009, 7.011], [9.665, 8.575, 5.536], [4.387, 8.602, 5.109], [9.358, 1.865, 12.43], [6.776, 9.222, 8.566], [4.153, 3.328, 9.723], [0.53, 5.071, 12.804], [8.072, 8.752, 7.702], [10.452, 8.58, 11.051], [10.32, 7.391, 9.906], [1.938, 3.24, 6.751], [7.377, 10.459, 9.462], [8.555, 6.029, 12.752], [9.252, 6.156, 9.688], [1.843, 8.073, 8.225], [3.144, 2.26, 6.272], [7.982, 7.268, 11.864], [1.388, 6.0, 6.226], [6.248, 2.084, 10.415], [4.971, 0.527, 5.519], [1.26, 8.298, 11.996], [1.742, 9.541, 5.327], [9.667, 4.897, 10.602], [8.966, 5.626, 8.221], [7.888, 6.744, 10.331], [9.543, 4.814, 12.223], [0.643, 9.047, 7.684], [0.4, 2.81, 6.447], [0.47, 1.045, 9.963], [2.182, 4.626, 5.988], [4.004, 8.417, 11.676], [8.876, 3.426, 12.679], [7.006, 9.18, 5.274], [5.868, 2.868, 5.963], [1.496, 6.551, 7.758], [10.315, 5.756, 5.929], [2.608, 7.699, 11.286], [5.926, 8.378, 9.702], [8.16, 8.385, 6.108], [6.927, 0.699, 10.856], [8.064, 0.989, 11.939], [10.125, 0.452, 6.056], [8.85, 5.644, 6.597], [2.063, 1.468, 9.931], [0.329, 9.528, 6.146], [2.388, 8.061, 9.724], [4.987, 1.571, 8.023], [10.302, 1.962, 11.095], [2.735, 6.178, 11.762], [9.874, 1.693, 7.028], [0.205, 10.002, 10.362], [5.822, 10.247, 11.567], [2.157, 7.042, 5.249], [6.506, 7.79, 12.238], [5.54, 8.688, 11.256], [1.922, 3.884, 10.934], [9.076, 8.492, 11.917], [5.635, 9.435, 7.439], [4.702, 1.822, 6.43], [6.578, 3.609, 8.325], [3.113, 8.473, 7.301], [2.069, 4.773, 12.283], [10.095, 1.282, 13.693], [1.97, 3.516, 8.336], [2.557, 3.035, 9.75], [10.328, 1.296, 8.513], [8.047, 4.34, 6.133], [5.5, 2.668, 9.125], [7.188, 3.207, 6.855], [5.518, 9.542, 5.826], [1.152, 2.515, 22.1], [8.151, 1.044, 23.493], [-0.457, 7.902, 18.48], [4.647, 2.514, 22.105], [2.896, 5.002, 23.87], [2.902, 7.443, 23.921], [2.92, 9.183, 20.19], [2.903, 10.251, 23.866], [3.089, 2.208, 16.512], [2.817, 1.265, 20.046], [4.594, 1.548, 18.479], [1.15, 10.553, 19.805], [1.073, 1.468, 18.242], [8.084, 5.075, 19.827], [8.148, 5.042, 21.913], [8.146, 7.766, 22.108], [8.156, 10.293, 21.909], [4.346, 9.64, 17.911], [-0.596, 10.248, 23.864], [2.893, 8.127, 18.242], [1.149, 5.043, 21.914], [0.992, 5.187, 19.804], [8.149, 2.517, 22.107], [2.814, 2.668, 18.51], [-0.533, 9.106, 20.289], [1.15, 7.763, 22.11], [6.397, 5.002, 23.869], [6.519, 1.146, 19.826], [4.654, 7.762, 22.102], [-0.605, 2.5, 18.668], [4.853, 5.176, 19.709], [-0.849, 6.315, 19.707], [-0.596, 2.19, 23.916], [1.152, 1.044, 23.491], [4.414, 0.743, 16.502], [6.395, 7.446, 23.928], [1.072, 9.296, 18.159], [3.786, 10.208, 14.989], [6.623, 6.234, 19.33], [1.156, 10.288, 21.91], [4.65, 6.296, 23.497], [6.398, 3.632, 22.395], [2.885, 4.18, 20.115], [6.336, 9.214, 20.251], [-0.75, 6.94, 16.787], [8.206, 3.9, 18.158], [4.648, 1.046, 23.496], [6.399, 8.882, 22.393], [-2.126, 9.05, 18.234], [-0.603, 4.998, 23.869], [6.403, 10.255, 23.861], [1.02, 3.968, 18.23], [6.476, 2.491, 18.322], [-0.601, 8.879, 22.393], [6.168, 1.694, 16.426], [6.445, 3.799, 20.26], [2.646, 7.731, 16.327], [2.897, 2.195, 23.923], [2.898, 3.634, 22.395], [2.902, 8.88, 22.394], [-0.607, 7.44, 23.922], [4.65, 10.292, 21.912], [8.145, 6.294, 23.498], [4.686, 10.5, 19.836], [-0.606, 3.815, 20.273], [-0.6, 3.632, 22.393], [1.146, 6.294, 23.5], [-2.166, 1.339, 18.076], [6.397, 2.195, 23.922], [4.651, 5.04, 21.914], [8.144, 10.36, 19.744], [4.806, 3.958, 18.161], [1.249, 9.568, 15.471], [1.422, 6.825, 18.842], [8.132, 5.434, 15.943], [8.343, 10.794, 15.62], [2.892, 4.031, 13.4], [4.112, 6.754, 18.877], [2.168, 1.493, 13.416], [1.203, 5.741, 15.976], [4.4, 7.965, 14.693], [4.427, 4.255, 15.259], [6.397, 7.827, 17.56], [-0.637, 1.13, 20.114]]}, "run_times": ["melt and quench of 2 cells with the learned potential PET-MAD, 64 runs (156 atoms): 1,839 to 5,260 s each on 4 vCPUs (AMD EPYC, Intel Xeon).", "r²SCAN relaxation, 122 runs (156 atoms): 89 to 1,435 s each on 16 vCPUs (AMD EPYC, Intel Xeon).", "HSE06 single point, 4 runs (156 atoms): 441 to 870 s each on 16 vCPUs (AMD EPYC, Intel Xeon)."]}